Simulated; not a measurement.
{"formula": "CuSc5Se8", "space_group": "F-43m", "property": "core-level shift in X-ray photoemission", "of": {"line": "Cu 2p", "reference": "copper, in space group 225"}, "method": {"name": "r²SCAN without spin–orbit coupling, with a core electron taken out of one atom in a supercell of 56 atoms, and the valence electrons relaxed (ΔSCF). Our own script subtracts the reference crystal's result", "program": "VASP 6.6.1, with our DFT code and pydefect 0.10.1 for a charged supercell's images", "known_error": "In our tests on 31 lines of mostly covalent crystals with a gap and no oxygen or halogen, it missed the measured shifts by 0.3 eV on average, usually too high, and by about 0.9 in diamond, AlN and ZnS, while in ionic oxides most shifts were about 1 eV too high."}, "notes": ["The hole leaves the supercell charged. The screening part includes a correction of +0.23 eV for its periodic images, with the electrons' permittivity of 8.1 that our DFT code gives in r²SCAN.", "Counted from the valence band's top, as the known error's measurements of such crystals are too, a shift tells as much of that top as of the atom's charge. Counted from the Fermi level, as most spectra are, the line would lie higher by up to that top's real distance from the conduction band. The top is r²SCAN's, whose error differs between kinds of state, so a small shift between two crystals with unlike tops may be the functional's.", "A positive shift is a higher binding energy than the reference's. The initial-state part is from the level's depth in the ground state, and the screening part is positive where the hole is screened less well than in the reference. Satellites, vibrations and surfaces are left out.", "The level's depth is from the crystal's own cell, and the screening part from two runs of the supercell with the same settings, with the hole and without. There the hole's atom is a species of its own, and the others may have softer PAW files.", "The reference was calculated at its measured structure.", "The remaining notes are on the crystal's structure and ground state.", "r²SCAN puts Cu's and Ag's filled d levels too high, so such a compound's gap is typically 0.6 to 1.1 eV too narrow, and can close."], "values": {"binding_energy_from_the_valence_band_top_eV": 931.57, "binding_energy_shift_eV": -1.13, "initial_state_part_eV": -2.21, "screening_part_eV": 1.08, "counted_from": "the valence band's top", "reference_counted_from": "the Fermi level"}, "structure": {"cell": {"a": 11.087}, "sites": [["Cu", "4a", 0, 0, 0], ["Sc", "4c", 0.25, 0.25, 0.25], ["Sc", "16e", 0.6307, 0.6307, 0.6307], ["Se", "16e", 0.3832, 0.3832, 0.3832], ["Se", "16e", 0.8719, 0.8719, 0.8719]], "relaxed_in": "r²SCAN", "starting_structure": "a calculated one from the Alexandria database"}, "ground_state": {"method": "r²SCAN", "program": "our DFT code", "energy_above_hull_meV_per_atom": 49, "magnetic_order": "none"}, "run_times": {"this_property": ["Our DFT code, r²SCAN DFPT permittivity and Born charges with their ground state (14 atoms, 5×5×5 k-mesh, further k-points of its own for the field's response): 21 s on 16 vCPUs (Intel Xeon).", "pydefect, image-charge correction: 2 s on 4 vCPUs (AMD EPYC).", "Its runs, timed or not, include those on its reference."]}}